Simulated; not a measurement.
{"series": "Permittivity and gap: a (001) superlattice of perovskite CaTiO₃ and another oxide, with 1 and 1 planes of cations in turn, stress-free", "what_changes": "that oxide", "about": "These values are gathered from the members' own records, and the series may have further members that aren't given here. A pair of members is compared in the methods that have both. The methods disagree on it if two put it in opposite orders, each by more than any stated margin, and it's otherwise too close to tell if one is within that margin. Signs are counted likewise. A percentage is null where the mean size is within the margin. Agreement between methods doesn't show that they're right.", "quantities": [{"quantity": "1000 over the static permittivity normal to the layers", "methods_and_checks": ["DFT in VASP at 0 K, in small ordered cells, from structures that the learned potential PET-MAD proposed. Each functional has its own relaxations. A ferroelectric cell's permittivity is that of one frozen domain. So a dopant or strain that makes it more polar can lower it here, and yet raise it at room temperature, by bringing the Curie point nearer. No such permittivity has a check against measurements. Of the checks against measurements that bear on such cells, r²SCAN+rVV10 passed 2 and missed 2, as the members' records say. None was of a superlattice. Undoped CaTiO₃'s permittivity in r²SCAN+rVV10 is about 290 to 590 along its axes, against a measured 170 at room temperature (quoted by Železný and others)."], "members": [{"member": "CaHfO₃", "note": "By formal charges, its ions' shifts give a polarisation in µC/cm² of 6 in r²SCAN+rVV10, 6.6 in PBEsol and 4.1 in the LDA. Its own record lists a doubt.", "r²SCAN+rVV10": 25.5, "PBEsol": 23.7, "LDA": 25.0}, {"member": "CaZrO₃", "note": "By formal charges, its ions' shifts give a polarisation in µC/cm² of 6.5 in r²SCAN+rVV10, 6.9 in PBEsol and 4.4 in the LDA. Its own record lists a doubt.", "r²SCAN+rVV10": 21.3, "PBEsol": 19.8, "LDA": 21.7}], "agreement": {"margin": 0.4, "all methods": {"on_each_member's_sign": {"agree": 2, "disagree": 0}, "on_each_pair's_order": {"agree": 1, "disagree": 0}}, "PBEsol against r²SCAN+rVV10": {"on_each_member's_sign": {"agree": 2, "disagree": 0}, "on_each_pair's_order": {"agree": 1, "disagree": 0}, "mean_difference": -1.65, "mean_absolute_difference_as_percent_of_the_mean_size": 7.1, "mean_absolute_difference_in_changes_between_members_as_percent_of_their_mean_size": 7.1}, "LDA against r²SCAN+rVV10": {"on_each_member's_sign": {"agree": 2, "disagree": 0}, "on_each_pair's_order": {"agree": 1, "disagree": 0}, "mean_difference": -0.05, "mean_absolute_difference_as_percent_of_the_mean_size": 1.9, "mean_absolute_difference_in_changes_between_members_as_percent_of_their_mean_size": 21.4}}}, {"quantity": "1000 over the mean static permittivity", "methods_and_checks": ["DFT in VASP at 0 K, in small ordered cells, from structures that the learned potential PET-MAD proposed. Each functional has its own relaxations. A ferroelectric cell's permittivity is that of one frozen domain. So a dopant or strain that makes it more polar can lower it here, and yet raise it at room temperature, by bringing the Curie point nearer. No such permittivity has a check against measurements. Of the checks against measurements that bear on such cells, r²SCAN+rVV10 passed 2 and missed 2, as the members' records say. None was of a superlattice. Undoped CaTiO₃'s permittivity in r²SCAN+rVV10 is about 290 to 590 along its axes, against a measured 170 at room temperature (quoted by Železný and others)."], "members": [{"member": "CaHfO₃", "note": "By formal charges, its ions' shifts give a polarisation in µC/cm² of 6 in r²SCAN+rVV10, 6.6 in PBEsol and 4.1 in the LDA. Its own record lists a doubt.", "r²SCAN+rVV10": 22.0, "PBEsol": 22.5, "LDA": 16.2}, {"member": "CaZrO₃", "note": "By formal charges, its ions' shifts give a polarisation in µC/cm² of 6.5 in r²SCAN+rVV10, 6.9 in PBEsol and 4.4 in the LDA. Its own record lists a doubt.", "r²SCAN+rVV10": 20.9, "PBEsol": 20.6, "LDA": 15.8}], "agreement": {"margin": 0.4, "all methods": {"on_each_member's_sign": {"agree": 2, "disagree": 0}, "on_each_pair's_order": {"agree": 0, "disagree": 0, "too_close_to_tell": 1}}, "PBEsol against r²SCAN+rVV10": {"on_each_member's_sign": {"agree": 2, "disagree": 0}, "on_each_pair's_order": {"agree": 1, "disagree": 0}, "mean_difference": 0.1, "mean_absolute_difference_as_percent_of_the_mean_size": 1.9, "mean_absolute_difference_in_changes_between_members_as_percent_of_their_mean_size": 72.7}, "LDA against r²SCAN+rVV10": {"on_each_member's_sign": {"agree": 2, "disagree": 0}, "on_each_pair's_order": {"agree": 0, "disagree": 0, "too_close_to_tell": 1}, "mean_difference": -5.45, "mean_absolute_difference_as_percent_of_the_mean_size": 25.4, "mean_absolute_difference_in_changes_between_members_as_percent_of_their_mean_size": 63.6}}}, {"quantity": "the permittivity between fields of ±1 MV/cm normal to the layers", "methods_and_checks": ["DFT in VASP at 0 K, in small ordered cells, from structures that the learned potential PET-MAD proposed. Each functional has its own relaxations. Of the checks against measurements that bear on such cells, r²SCAN+rVV10 passed none and missed 1, as the members' records say. None was of a superlattice."], "members": [{"member": "CaHfO₃", "note": "Its own record lists a doubt.", "r²SCAN+rVV10": 39.2, "PBEsol": 42.0, "LDA": 39.8}, {"member": "CaZrO₃", "note": "Its own record lists a doubt.", "r²SCAN+rVV10": 46.5, "PBEsol": 50.0, "LDA": 45.8}], "agreement": {"margin": 1.4, "all methods": {"on_each_member's_sign": {"agree": 2, "disagree": 0}, "on_each_pair's_order": {"agree": 1, "disagree": 0}}, "PBEsol against r²SCAN+rVV10": {"on_each_member's_sign": {"agree": 2, "disagree": 0}, "on_each_pair's_order": {"agree": 1, "disagree": 0}, "mean_difference": 3.15, "mean_absolute_difference_as_percent_of_the_mean_size": 7.4, "mean_absolute_difference_in_changes_between_members_as_percent_of_their_mean_size": 9.6}, "LDA against r²SCAN+rVV10": {"on_each_member's_sign": {"agree": 2, "disagree": 0}, "on_each_pair's_order": {"agree": 1, "disagree": 0}, "mean_difference": -0.05, "mean_absolute_difference_as_percent_of_the_mean_size": 1.5, "mean_absolute_difference_in_changes_between_members_as_percent_of_their_mean_size": 17.8}}}, {"quantity": "the gap, in eV", "methods_and_checks": ["DFT in VASP at 0 K, in small ordered cells, from structures that the learned potential PET-MAD proposed. Each functional has its own relaxations, but for the hybrids and any G₀W₀, which are on the r²SCAN+rVV10 structures. Of the checks against measurements that bear on such cells, HSE06 passed 1 and missed none, as the members' records say. None was of a superlattice."], "members": [{"member": "CaHfO₃", "note": "Its own record lists a doubt.", "r²SCAN+rVV10": 3.0, "PBEsol": 2.64, "LDA": 2.41, "HSE06": 4.18, "dielectric-dependent hybrid": 4.42}, {"member": "CaZrO₃", "note": "Its own record lists a doubt.", "r²SCAN+rVV10": 3.09, "PBEsol": 2.72, "LDA": 2.49, "HSE06": 4.28, "dielectric-dependent hybrid": 4.48}], "agreement": {"margin": 0.02, "all methods": {"on_each_member's_sign": {"agree": 2, "disagree": 0}, "on_each_pair's_order": {"agree": 1, "disagree": 0}}, "PBEsol against r²SCAN+rVV10": {"on_each_member's_sign": {"agree": 2, "disagree": 0}, "on_each_pair's_order": {"agree": 1, "disagree": 0}, "mean_difference": -0.365, "mean_absolute_difference_as_percent_of_the_mean_size": 12.0, "mean_absolute_difference_in_changes_between_members_as_percent_of_their_mean_size": 11.1}, "LDA against r²SCAN+rVV10": {"on_each_member's_sign": {"agree": 2, "disagree": 0}, "on_each_pair's_order": {"agree": 1, "disagree": 0}, "mean_difference": -0.595, "mean_absolute_difference_as_percent_of_the_mean_size": 19.5, "mean_absolute_difference_in_changes_between_members_as_percent_of_their_mean_size": 11.1}, "HSE06 against r²SCAN+rVV10": {"on_each_member's_sign": {"agree": 2, "disagree": 0}, "on_each_pair's_order": {"agree": 1, "disagree": 0}, "mean_difference": 1.19, "mean_absolute_difference_as_percent_of_the_mean_size": 38.9, "mean_absolute_difference_in_changes_between_members_as_percent_of_their_mean_size": 11.1}, "dielectric-dependent hybrid against r²SCAN+rVV10": {"on_each_member's_sign": {"agree": 2, "disagree": 0}, "on_each_pair's_order": {"agree": 1, "disagree": 0}, "mean_difference": 1.41, "mean_absolute_difference_as_percent_of_the_mean_size": 46.1, "mean_absolute_difference_in_changes_between_members_as_percent_of_their_mean_size": 33.3}}}]}